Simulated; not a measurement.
{"formula": "Ta2NbTe2Se4", "space_group": "P3m1", "property": "electric field gradients and quadrupole couplings", "method": {"name": "r²SCAN+rVV10", "program": "dft", "known_error": "In our tests on 74 crystals, none a known magnet or with a U, 83 quadrupole couplings lay typically 10% from the measured ones, but small ones can be far off, and in four salts with nearly degenerate d orbitals Fe's Mössbauer splittings were mostly 1.6 to 3 times too large."}, "notes": ["The gradients are for atoms at rest. Vzz is the tensor's principal value of largest size. A coupling is the size of eQVzz/h, for the isotope's tabulated quadrupole moment Q (Stone, IAEA, INDC(NDS)-0833, 2021). A site's number counts its element's sites in the structure's order.", "Spin–orbit coupling is left out, which can move the gradients at and beside Ta and Te. In our tests it moved some heavy elements' by next to nothing, and Bi's in Bi₂Se₃ by over half.", "The gradients are those of the magnetic state, whose order, uneven filling of the orbitals or slight distortion can give a site a gradient or an asymmetry that the structure's symmetry forbids. Where it makes a site's atoms differ, the largest is given. An NQR line leaves out the hyperfine field of that order, which would split it.", "The remaining notes are on the crystal's structure and ground state.", "r²SCAN+rVV10 can give a metal moments that are too large, or that the real one lacks, and can choose the wrong order."], "caution": "The crystal's structure or ground state is in some doubt; see the notes after the results.", "values": {"sites": {"Ta1": {"Vzz_1e21_V_per_m2": -17.5, "asymmetry": 0.0, "isotope": "181Ta", "quadrupole_coupling_size_MHz": 1339, "highest_NQR_line_MHz": 287}, "Ta2": {"Vzz_1e21_V_per_m2": -17.3, "asymmetry": 0.0, "isotope": "181Ta", "quadrupole_coupling_size_MHz": 1327, "highest_NQR_line_MHz": 284}, "Nb": {"Vzz_1e21_V_per_m2": -7.34, "asymmetry": 0.0, "Vzz_axis": "along c", "isotope": "93Nb", "quadrupole_coupling_size_MHz": 56.8, "highest_NQR_line_MHz": 9.47}, "Te1": {"Vzz_1e21_V_per_m2": -14.1, "asymmetry": 0.0}, "Te2": {"Vzz_1e21_V_per_m2": -15.0, "asymmetry": 0.0}, "Se1": {"Vzz_1e21_V_per_m2": -7.1, "asymmetry": 0.0}, "Se2": {"Vzz_1e21_V_per_m2": -6.52, "asymmetry": 0.0}, "Se3": {"Vzz_1e21_V_per_m2": -7.17, "asymmetry": 0.0}, "Se4": {"Vzz_1e21_V_per_m2": -7.36, "asymmetry": 0.0}}}, "structure": {"cell": {"a": 3.519, "c": 20.756}, "sites": [["Ta", "1a", 0, 0, 0], ["Ta", "1b", "1/3", "2/3", 0.3113], ["Nb", "1a", 0, 0, 0.6412], ["Te", "1b", "1/3", "2/3", 0.5499], ["Te", "1b", "1/3", "2/3", 0.7327], ["Se", "1a", 0, 0, 0.2321], ["Se", "1a", 0, 0, 0.3907], ["Se", "1b", "1/3", "2/3", 0.0793], ["Se", "1b", "1/3", "2/3", 0.9206]], "relaxed_in": "r²SCAN+rVV10", "starting_structure": "a calculated one from the Alexandria database"}, "ground_state": {"method": "r²SCAN+rVV10", "program": "dft", "energy_above_hull_meV_per_atom": 37, "magnetic_order": "antiferromagnetic", "kind_of_order_is_decided_in_this_method": false}, "notes_on_the_results": {"notes": ["By Löwdin's projections, Nb's d orbitals hold 4.37 electrons, and dxy + dx²−y² − (dxz + dyz)/2 − dz² is −0.10, with z along the axis of Vzz. These counts move charge from anions to cations, so they compare only between sites with like neighbours, and to about 0.03 electron. A positive imbalance makes Vzz more positive, but uneven p orbitals, which aren't counted, often outweigh it.", "At Ta1, Ta2, Te1, Te2, Se1, Se2, Se3 and Se4, a coarser mesh of k-points may change the gradient by up to a quarter, or by 0.04 × 10²¹ V/m² where it is small.", "The remaining notes are on the crystal's structure and ground state.", "The magnetic order is undecided, since the lowest states are too close to rank with confidence."]}, "run_times": {"this_property": ["r²SCAN+rVV10 single point with electric field gradients, 2 runs (18 atoms, spin-polarised): 1.7 min (225 k-points) and 2.9 min (576 k-points) on 16 vCPUs (AMD EPYC).", "r²SCAN+rVV10 single point (18 atoms, 225 k-points, spin-polarised): 2.2 min on 16 vCPUs (AMD EPYC).", "Together these used 1.8 vCPU-hours."]}}